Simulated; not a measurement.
{"material": "amorphous SiO₂/largely crystalline HfO₂ with an oxide layer of 50% Ba and 50% Mg, at 10.9×10¹⁴ cations/cm²", "family": "thinner and thicker dipole layers between amorphous silica and largely crystalline hafnia", "design": {"dopant": "Ba", "codopant": "Mg", "share": 50, "cations": 12}, "added_cations_1e14_per_cm2": {"Ba": 5.44, "Mg": 5.44}, "method": "Learned potentials made this structure. NEP89 quenched the two films, and PET-MAD relaxed them, and then, with every mass set to 25 u, melted the middle of the stack at 5000 K, held it at 3200 K for 4.5 ps, cooled it to 1400 K in 9 ps and then to 100 K, and relaxed it. r²SCAN at 500 eV (PAW, Γ point, dipole correction) then relaxed it for up to 12 steps, towards 0.12 eV/Å. Atoms tagged 0 stayed where the potentials put them, and those tagged 2 moved as one body. The undoped stacks' and crystalline oxides' values were calculated beforehand in the DFT code, with the same PAW files. A threshold shift is the vacuum step of a blank, which is the same stack with a layer of HfO₂, less this stack's. The blank's layer has as many cations as this one. What HSE06 adds to the blank is taken from a blank with eight. No cell was tested for whether bonds still join the silica to the hafnia.", "check_against_measurements": "At this dose the method failed its check. With La, Al and Y, mean shifts from the blank were 0.37 V off, where predicting no shift gives 0.29, though the three came out in the measured order. From the stack with no layer, which wasn't the check's zero, they were 0.20 V off. The measured values were interpolated or scaled from other doses, and the other elements and quantities are unchecked at this one. No measured shift was compared for Ba. Measured with Mg alone, in other stacks: −0.2 V (Ritzenthaler et al., ICICDT 2015) and −0.5 V (Sato et al., VLSI Symposium 2008), both at unknown doses.", "limits": "There is no silicon channel, gate metal or fixed charge, and the layer was put at the interface by hand. The potentials have no explicit long-range electrostatics. PET-MAD's energies favour large dipoles more than r²SCAN's do, so it probably exaggerates differences between layers. The slab's free faces can set its gap. The melt's height is fixed by an assumed volume for each oxide, which the added thickness mostly repeats.", "note": "This is one small glass. Its step scatters from glass to glass by 0.6 to 1.2 V, depending on the layer, so only the mean of many is a prediction. A state's shares are as the DFT code divides it among the atoms, and another division would give other shares.", "zero_of_the_shifts": "The blank only adds HfO₂ to HfO₂, which should shift nothing, yet its vacuum step lies 0.41 ± 0.05 V from that of the stack with no layer, for an unknown cause. So the zero of these shifts is unsure by about that much, and those from the blank were mostly more negative than the measured ones.", "threshold_shift_of_all_cells_V": {"mean": -1.386, "standard_error": 0.094, "cells": 127, "mean_from_the_stack_with_no_layer": -0.976}, "r2SCAN": {"vacuum_step_hafnia_less_silica_eV": -1.526, "slab_gap_eV": 4.045, "highest_filled_state_shares": {"O": 0.93, "Si": 0.03, "Hf": 0.01, "Ba": 0.03, "Mg": 0.01}, "lowest_empty_state_shares": {"O": 0.52, "Si": 0.01, "Hf": 0.41, "Ba": 0.04, "Mg": 0.01}, "threshold_shift_V": -0.314, "largest_force_left_eV_per_angstrom": 0.094, "dopants": {"Ba": {"effective_coordination_number": 5.69, "oxygen_bond_angstrom": 2.716, "share_of_its_oxygens_on_Si": 0.53, "share_of_its_oxygens_on_Hf": 0.56}, "Mg": {"effective_coordination_number": 4.21, "oxygen_bond_angstrom": 2.061, "share_of_its_oxygens_on_Si": 0.67, "share_of_its_oxygens_on_Hf": 0.42}}, "Si_O_Si_bridges": 40, "oxygens_on_one_Si": 17, "O_O_bonds": 0}, "structure_from_the_learned_potentials": {"cell_angstrom": [10.5, 10.5, 30.0], "elements": "O O O O O Si Si O O O O O O O Si O O Si O O O Si Si Si Si O O Si O O O Si O Si O O O O O O O Si O O O Si O Si O O Si Si O O Si O Si O O Si Si O O O Si O Si O O Si O Si O O O O Hf Hf O Hf Hf O O O O O O O O Hf O O Hf Hf O Hf O Hf Hf O O O Hf O Hf Hf O Hf O Hf O O O O Hf O Hf Hf O Hf O Hf O Hf O O O O O O O O O O O O O O O Hf Hf Hf O O O O Ba O Mg Mg O O O Ba O O Ba Mg O Mg O Mg O Ba Ba Ba O Mg", "tags": "000100001100000111100001011101001111100100100110101111101101001110011110211212212211111222212122211111211222112122121222111211122212112221212112111111111111111111111111", "positions_angstrom": [[8.595, 2.858, 5.221], [7.49, 2.323, 7.532], [4.572, 2.184, 7.816], [3.446, 5.135, 9.927], [8.938, 7.068, 8.473], [7.246, 3.088, 6.123], [4.482, 1.883, 6.227], [7.182, 4.684, 6.405], [5.257, 2.895, 10.291], [2.248, 9.773, 10.24], [0.291, 10.341, 7.886], [3.583, 8.041, 5.77], [9.866, 8.601, 6.18], [5.073, 6.066, 6.334], [10.054, 2.414, 5.824], [4.862, 4.893, 12.236], [0.737, 3.852, 11.275], [4.272, 1.996, 9.402], [4.502, 0.398, 9.661], [5.875, 2.416, 5.543], [7.478, 7.368, 6.371], [3.532, 6.531, 6.374], [8.811, 2.454, 8.454], [7.62, 8.83, 13.016], [6.568, 6.095, 6.908], [8.574, 3.991, 9.067], [0.591, 6.426, 12.157], [3.388, 1.404, 13.579], [2.935, 6.519, 7.894], [2.508, 2.408, 12.553], [10.207, 0.818, 5.486], [3.209, 9.513, 6.357], [0.742, 1.157, 11.209], [0.293, 7.829, 13.026], [0.986, 9.153, 12.355], [4.402, 0.46, 12.739], [8.995, 1.186, 9.429], [2.65, 5.409, 5.56], [6.499, 6.269, 8.529], [2.708, 2.33, 9.878], [4.184, 0.282, 5.982], [2.167, 3.931, 6.101], [0.935, 5.773, 9.496], [8.343, 9.506, 7.999], [10.048, 2.59, 7.434], [8.022, 5.569, 9.447], [5.502, 10.332, 16.0], [9.527, 10.202, 8.896], [6.722, 5.136, 10.548], [0.786, 3.398, 5.398], [1.727, 2.488, 11.138], [0.905, 10.024, 11.006], [10.05, 9.521, 10.264], [4.44, 8.357, 10.311], [0.19, 5.445, 10.865], [2.064, 4.099, 7.735], [3.652, 9.513, 9.488], [4.509, 8.572, 14.151], [1.741, 9.798, 5.762], [5.879, 3.961, 11.386], [8.673, 8.107, 7.204], [3.147, 9.31, 7.96], [9.12, 5.732, 10.728], [9.418, 2.402, 16.527], [7.958, 1.718, 16.297], [3.262, 2.797, 5.696], [2.335, 5.307, 8.806], [6.737, 2.037, 17.387], [7.361, 10.362, 12.61], [5.64, 8.908, 15.286], [7.212, 8.747, 14.659], [0.245, 10.005, 6.296], [4.054, 2.602, 24.712], [3.893, 5.535, 15.944], [0.372, 10.036, 16.978], [1.612, 2.602, 24.772], [8.102, 1.234, 20.877], [2.761, 4.351, 24.347], [9.262, 7.851, 22.758], [0.615, 1.422, 15.775], [0.173, 6.1, 23.248], [9.302, 9.606, 24.708], [3.053, 8.304, 19.224], [2.893, 6.307, 20.787], [1.083, 7.677, 14.408], [2.249, 0.542, 20.077], [2.926, 8.771, 16.666], [9.302, 2.605, 24.71], [6.86, 2.603, 24.765], [2.76, 0.851, 24.346], [6.541, 0.853, 22.947], [7.962, 3.11, 20.591], [8.007, 4.352, 24.339], [1.408, 7.001, 19.66], [1.612, 9.599, 24.771], [0.175, 2.603, 23.242], [9.264, 0.859, 22.754], [3.721, 6.985, 17.258], [1.2, 2.3, 19.496], [4.263, 0.331, 18.466], [5.197, 6.728, 18.69], [8.185, 0.101, 16.773], [2.761, 7.85, 24.348], [1.877, 6.214, 17.943], [9.369, 9.483, 18.252], [5.423, 6.103, 23.238], [6.537, 4.353, 22.948], [8.008, 7.852, 24.34], [5.577, 6.104, 21.206], [9.418, 4.517, 20.405], [4.013, 0.853, 22.76], [10.002, 0.402, 14.521], [6.861, 6.104, 24.764], [4.054, 9.605, 24.718], [6.245, 0.096, 17.932], [4.012, 7.857, 22.761], [4.486, 7.568, 20.575], [8.01, 0.853, 24.338], [1.289, 0.852, 22.956], [0.176, 9.6, 23.241], [0.204, 5.987, 21.005], [2.174, 9.939, 18.213], [0.131, 2.726, 21.168], [5.423, 2.603, 23.239], [2.8, 3.331, 19.736], [5.012, 9.5, 21.114], [0.015, 3.896, 18.884], [1.287, 4.354, 22.961], [1.614, 6.1, 24.779], [4.057, 6.103, 24.715], [8.231, 5.746, 19.252], [6.862, 9.604, 24.766], [7.492, 5.513, 16.507], [9.366, 0.562, 19.581], [9.258, 4.359, 22.755], [4.01, 4.357, 22.758], [9.302, 6.102, 24.719], [7.312, 8.979, 18.637], [1.289, 7.847, 22.959], [4.292, 0.799, 20.541], [5.423, 9.604, 23.242], [7.302, 6.93, 17.797], [0.518, 8.773, 19.237], [6.539, 7.854, 22.949], [5.663, 7.728, 16.417], [5.059, 2.498, 21.196], [2.655, 4.913, 13.633], [7.445, 1.949, 14.811], [6.046, 1.545, 13.519], [2.543, 9.066, 14.757], [6.77, 3.072, 12.393], [1.748, 1.49, 17.634], [4.356, 2.461, 14.337], [5.919, 4.193, 19.557], [2.396, 0.581, 14.598], [1.306, 3.223, 15.272], [3.794, 2.894, 16.724], [2.73, 4.458, 21.297], [9.189, 8.222, 13.231], [4.997, 6.343, 10.074], [6.607, 7.853, 12.276], [5.034, 9.139, 12.157], [6.458, 0.788, 19.881], [9.025, 1.884, 12.64], [10.165, 5.01, 16.619], [6.294, 5.737, 14.283], [8.998, 7.871, 17.002], [9.188, 9.306, 15.396]]}, "structure_after_r2SCAN": {"cell_angstrom": [10.5, 10.5, 30.0], "elements": "O O O O O Si Si O O O O O O O Si O O Si O O O Si Si Si Si O O Si O O O Si O Si O O O O O O O Si O O O Si O Si O O Si Si O O Si O Si O O Si Si O O O Si O Si O O Si O Si O O O O Hf Hf O Hf Hf O O O O O O O O Hf O O Hf Hf O Hf O Hf Hf O O O Hf O Hf Hf O Hf O Hf O O O O Hf O Hf Hf O Hf O Hf O Hf O O O O O O O O O O O O O O O Hf Hf Hf O O O O Ba O Mg Mg O O O Ba O O Ba Mg O Mg O Mg O Ba Ba Ba O Mg", "tags": "000100001100000111100001011101001111100100100110101111101101001110011110211212212211111222212122211111211222112122121222111211122212112221212112111111111111111111111111", "positions_angstrom": [[8.595, 2.858, 5.221], [7.49, 2.323, 7.532], [4.572, 2.184, 7.816], [3.428, 5.135, 9.941], [8.938, 7.068, 8.473], [7.246, 3.088, 6.123], [4.482, 1.883, 6.227], [7.182, 4.684, 6.405], [5.304, 2.848, 10.268], [2.312, 9.734, 10.22], [0.291, 10.341, 7.886], [3.583, 8.041, 5.77], [9.866, 8.601, 6.18], [5.073, 6.066, 6.334], [10.054, 2.414, 5.824], [4.923, 4.863, 12.164], [0.758, 3.782, 11.203], [4.309, 1.955, 9.39], [4.569, 0.362, 9.632], [5.875, 2.416, 5.543], [7.478, 7.368, 6.371], [3.532, 6.531, 6.374], [8.811, 2.454, 8.454], [7.753, 8.699, 12.889], [6.568, 6.095, 6.908], [8.61, 3.994, 9.042], [0.67, 6.323, 12.115], [3.498, 1.354, 13.469], [2.935, 6.519, 7.894], [2.578, 2.35, 12.48], [10.207, 0.818, 5.486], [3.209, 9.513, 6.357], [0.799, 1.097, 11.158], [0.426, 7.738, 12.958], [1.081, 9.066, 12.284], [4.527, 0.43, 12.634], [8.996, 1.183, 9.43], [2.65, 5.409, 5.56], [6.499, 6.269, 8.529], [2.745, 2.287, 9.826], [4.184, 0.282, 5.982], [2.167, 3.931, 6.101], [0.918, 5.756, 9.452], [8.343, 9.506, 7.999], [10.048, 2.59, 7.434], [8.051, 5.57, 9.428], [5.697, 10.279, 15.844], [9.527, 10.202, 8.896], [6.766, 5.091, 10.506], [0.786, 3.398, 5.398], [1.767, 2.433, 11.085], [0.96, 9.969, 10.96], [10.075, 9.498, 10.245], [4.522, 8.329, 10.26], [0.21, 5.38, 10.825], [2.064, 4.099, 7.735], [3.709, 9.485, 9.466], [4.688, 8.514, 14.016], [1.741, 9.798, 5.762], [5.944, 3.913, 11.34], [8.673, 8.107, 7.204], [3.147, 9.31, 7.96], [9.146, 5.715, 10.721], [9.608, 2.311, 16.396], [8.156, 1.621, 16.172], [3.262, 2.797, 5.696], [2.335, 5.307, 8.806], [6.953, 1.935, 17.275], [7.418, 10.217, 12.459], [5.81, 8.843, 15.154], [7.369, 8.656, 14.529], [0.245, 10.005, 6.296], [4.358, 2.43, 24.538], [4.124, 5.46, 15.777], [0.587, 9.925, 16.812], [1.916, 2.429, 24.599], [8.372, 1.069, 20.718], [3.066, 4.178, 24.173], [9.566, 7.678, 22.584], [0.799, 1.327, 15.639], [0.477, 5.928, 23.074], [9.606, 9.433, 24.534], [3.322, 8.158, 19.07], [3.18, 6.147, 20.635], [1.25, 7.578, 14.316], [2.509, 0.386, 19.926], [3.134, 8.647, 16.514], [9.606, 2.432, 24.537], [7.164, 2.43, 24.592], [3.065, 0.678, 24.172], [6.846, 0.681, 22.773], [8.255, 2.94, 20.42], [8.312, 4.18, 24.166], [1.696, 6.854, 19.514], [1.916, 9.426, 24.597], [0.479, 2.43, 23.068], [9.568, 0.686, 22.581], [3.967, 6.88, 17.108], [1.476, 2.143, 19.34], [4.51, 0.182, 18.318], [5.457, 6.557, 18.52], [8.397, 0.003, 16.634], [3.065, 7.677, 24.174], [2.143, 6.055, 17.81], [9.623, 9.337, 18.083], [5.727, 5.93, 23.064], [6.841, 4.181, 22.775], [8.312, 7.679, 24.166], [5.875, 5.936, 21.028], [9.703, 4.36, 20.23], [4.318, 0.681, 22.587], [10.156, 0.332, 14.381], [7.165, 5.931, 24.59], [4.358, 9.433, 24.544], [6.485, -0.033, 17.781], [4.317, 7.684, 22.587], [4.774, 7.396, 20.408], [8.315, 0.681, 24.164], [1.594, 0.679, 22.783], [0.481, 9.428, 23.068], [0.49, 5.823, 20.838], [2.409, 9.798, 18.059], [0.426, 2.569, 21.004], [5.728, 2.43, 23.065], [3.086, 3.167, 19.55], [5.299, 9.333, 20.947], [0.287, 3.734, 18.718], [1.592, 4.181, 22.787], [1.918, 5.928, 24.605], [4.361, 5.93, 24.541], [8.521, 5.588, 19.061], [7.166, 9.431, 24.592], [7.68, 5.418, 16.342], [9.636, 0.408, 19.424], [9.563, 4.186, 22.582], [4.314, 4.184, 22.584], [9.606, 5.929, 24.546], [7.551, 8.841, 18.474], [1.594, 7.674, 22.785], [4.564, 0.632, 20.384], [5.727, 9.431, 23.069], [7.536, 6.804, 17.658], [0.772, 8.61, 19.053], [6.843, 7.681, 22.775], [5.852, 7.673, 16.296], [5.337, 2.337, 21.022], [2.759, 4.852, 13.539], [7.611, 1.856, 14.697], [6.132, 1.517, 13.479], [2.729, 8.976, 14.621], [6.85, 3.045, 12.347], [1.976, 1.343, 17.477], [4.455, 2.417, 14.231], [6.213, 4.001, 19.35], [2.537, 0.491, 14.48], [1.501, 3.138, 15.193], [3.981, 2.819, 16.625], [3.044, 4.293, 21.121], [9.327, 8.121, 13.156], [5.02, 6.305, 10.099], [6.75, 7.712, 12.152], [5.26, 9.154, 12.023], [6.73, 0.634, 19.725], [9.073, 1.749, 12.51], [10.359, 4.916, 16.499], [6.418, 5.683, 14.157], [9.219, 7.746, 16.824], [9.346, 9.226, 15.232]]}, "run_times": ["melt and quench of 2 cells with the learned potential PET-MAD, 64 runs (168 atoms): 2,081 to 5,093 s each on 4 vCPUs (AMD EPYC, Intel Xeon).", "r²SCAN relaxation, 127 runs (168 atoms): 87 to 958 s each on 16 vCPUs (AMD EPYC, Intel Xeon).", "HSE06 single point, 4 runs (168 atoms): 447 to 773 s each on 16 vCPUs (AMD EPYC, Intel Xeon)."]}